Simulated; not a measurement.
{"formula": "AuNp(PO4)2", "space_group": "P-1", "property": "electric field gradients and quadrupole couplings", "method": {"name": "r²SCAN+U (U = 1 eV on Np)", "program": "dft", "known_error": "These runs use the DFT code's usual PAW data, as the ground state did."}, "notes": ["The gradients are for atoms at rest. Vzz is the tensor's principal value of largest size. A coupling is the size of eQVzz/h, for the isotope's tabulated quadrupole moment Q (Stone, IAEA, INDC(NDS)-0833, 2021). A site's number counts its element's sites in the structure's order.", "Spin–orbit coupling is left out, which can move the gradients at and beside Au and Np. In our tests it moved some heavy elements' by next to nothing, and Bi's in Bi₂Se₃ by over half.", "The gradients are those of the magnetic state, whose order, uneven filling of the orbitals or slight distortion can give a site a gradient or an asymmetry that the structure's symmetry forbids. Where it makes a site's atoms differ, the largest is given. An NQR line leaves out the hyperfine field of that order, which would split it.", "The remaining notes are on the crystal's structure and ground state.", "The ground state's moments on neptunium are the spins alone, without the orbital moments that spin–orbit coupling brings. The real moments on neptunium, and their order, may be quite different, or they may vanish.", "The ground state's two gaps alone don't show whether spin–orbit coupling has inverted the bands.", "With spin–orbit coupling a gap in r²SCAN+U is usually too narrow, unless the bands are inverted, so it needn't be nearer the real one than the gap without.", "r²SCAN+U can choose the wrong magnetic order, or give one to a crystal that really has none."], "caution": "The crystal's structure or ground state is in some doubt; see the notes after the results.", "structure": {"cell": {"a": 5.298, "b": 5.5, "c": 8.443, "alpha": 76.37, "beta": 76.74, "gamma": 62.24}, "sites": [["Au", "1a", 0, 0, 0], ["Np", "1b", 0, 0, 0.5], ["P", "2i", 0.2979, 0.299, 0.7081], ["O", "2i", 0.1757, 0.2589, 0.8864], ["O", "2i", 0.1815, 0.2052, 0.5927], ["O", "2i", 0.2302, 0.6079, 0.6491], ["O", "2i", 0.3686, 0.8706, 0.3158]], "relaxed_in": "r²SCAN+U (U = 1 eV on Np)", "starting_structure": "a calculated one from the Alexandria database"}, "values": {"sites": {"Au": {"Vzz_1e21_V_per_m2": -33.7, "asymmetry": 0.18, "Vzz_axis": "towards a neighbouring O", "isotope": "197Au", "quadrupole_coupling_size_MHz": 446, "highest_NQR_line_MHz": 224}, "Np": {"Vzz_1e21_V_per_m2": null}, "P": {"Vzz_1e21_V_per_m2": -3.06, "asymmetry": 0.35}, "O1": {"Vzz_1e21_V_per_m2": 10.4, "asymmetry": 0.44, "isotope": "17O", "quadrupole_coupling_size_MHz": 6.41, "highest_NQR_line_MHz": 1.86}, "O2": {"Vzz_1e21_V_per_m2": 9.06, "asymmetry": 0.05, "isotope": "17O", "quadrupole_coupling_size_MHz": 5.61, "highest_NQR_line_MHz": 1.68}, "O3": {"Vzz_1e21_V_per_m2": 8.87, "asymmetry": 0.14, "isotope": "17O", "quadrupole_coupling_size_MHz": 5.49, "highest_NQR_line_MHz": 1.64}, "O4": {"Vzz_1e21_V_per_m2": 8.58, "asymmetry": 0.18, "isotope": "17O", "quadrupole_coupling_size_MHz": 5.31, "highest_NQR_line_MHz": 1.58}}}, "ground_state": {"method": "r²SCAN+U", "program": "dft", "energy_above_hull_meV_per_atom": 102, "magnetic_order": "ferromagnetic", "kind_of_order_is_decided_in_this_method": false}, "notes_on_the_results": {"notes": ["In 10²¹ V/m², Vzz comes out as +14.2 (asymmetry 0.63) at Np. That isn't given as a value, since the f shell may be partly filled, and this calculation can't be relied on for which of its orbitals are filled.", "By Löwdin's projections in the DFT code, Au's d orbitals hold 9.54 electrons, and dxy + dx²−y² − (dxz + dyz)/2 − dz² is +0.41, with z along the axis of Vzz. These counts move charge from anions to cations, so they compare only between sites with like neighbours, and to about 0.03 electron. A positive imbalance makes Vzz more positive, but uneven p orbitals, which aren't counted, often outweigh it.", "The gradient at Au is less sure than the known error says. Those of linear gold(I) were 11 to 38% too small, and those of square-planar gold(III) up to 1.9 mm/s off, most of all where the measured one is near zero.", "The remaining notes are on the crystal's structure and ground state.", "The crystal's relaxation began in space group C2/m with 12 atoms in the primitive cell, and didn't keep that symmetry.", "The magnetic order is undecided, since the lowest states are too close to rank with confidence.", "The electrons with a U may settle in several states, and this is the lowest that a search found in this cell. An order of f orbitals can distort a crystal far more here than it really does."]}, "run_times": {"this_property": ["r²SCAN+U single point with electric field gradients (12 atoms, 224 k-points, spin-polarised): 2.2 min on 4 vCPUs (Intel Xeon).", "r²SCAN+U single point (12 atoms, 224 k-points, spin-polarised): 44 s on 16 vCPUs (AMD EPYC).", "Together these used 20 vCPU-minutes."]}}